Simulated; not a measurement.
{"formula": "Y8Ni2Pd", "space_group": "C2/m", "property": "relaxed structure and formation energy", "method": {"name": "r²SCAN", "program": "dft", "known_error": "On alloys and other crystals with few anions or none in our tests, it missed measured formation enthalpies by 0.05 eV per atom and volumes by 1.5% on average. Its competing phases and elements may have used any of our builds. Put on one zero, their energies agreed within 0.13 meV per atom in nine of ten, but about one magnetic run in fifty ended in another state."}, "notes": ["A learned potential took the relaxation's first steps, and DFT finished it. No distortion of lower symmetry was looked for, except any that an order of spins or orbitals brings, so the crystal may be unstable against one.", "The hull is built from a list of measured and predicted phases of these elements, in the same method. Most of those were relaxed by a learned potential and then loosely by DFT, which in a few left the potential's cell as it was.", "In our tests the cohesive energies of 22 transition metals missed by 0.4 eV per atom on average, and a compound carries its elements' errors in proportion.", "The states at the Fermi level are averaged over about 0.1 eV.", "A label such as Y1 counts that element's sites, in the structure's order.", "The formation energy is relative to hcp Y (ferromagnetic in r²SCAN, unlike the real metal; the moments lower that metal by about 40 meV per Y atom), ferromagnetic fcc Ni and fcc Pd (ferromagnetic in r²SCAN, unlike the real metal; the moments lower that metal by about 10 meV per Pd atom).", "Our list of phases has no other structure of this formula, so none was compared."], "caution": "Some of these results are doubtful; see the notes after them.", "values": {"formation_energy_eV_per_atom": -0.259, "energy_above_hull_meV_per_atom": 62, "cohesive_energy_eV_per_atom": 4.47, "band_gap_eV": 0.0, "states_at_fermi_level_per_eV_per_atom": 1.0, "unenhanced_sommerfeld_coefficient_mJ_per_K2_per_mol_of_atoms": 2.35, "density_g_per_cm3": 5.53, "volume_Å3_per_atom": 25.53, "magnetic_order": "ferromagnetic", "kind_of_order_is_decided_in_this_method": true, "net_moment_μB_per_formula_unit": 0.88, "dimensions_of_bonding": 3, "is_polar": false, "nearest_neighbours_Å": {"Y–Ni": 2.67, "Y–Pd": 2.99}, "neighbours": {"Y1": "1 Pd at 2.99 Å, 2 Ni at 3.21 Å and 10 Y at 3.38 to 3.82 Å", "Y2": "3 Ni (1 at 2.67 and 2 at 3.09 Å), 1 Pd at 3.10 Å and 9 Y at 3.37 to 3.82 Å", "Y3": "3 Ni (1 at 2.69 and 2 at 3.38 Å) and 8 Y at 3.37 to 3.49 Å", "Y4": "1 Ni at 2.67 Å, 2 Pd at 3.05 Å and 8 Y at 3.41 to 3.69 Å", "Ni": "9 Y (3 at 2.67 to 2.69 and 6 at 3.09 to 3.38 Å)", "Pd": "8 Y (2 at 2.99, 4 at 3.05 and 2 at 3.10 Å) [cube]"}, "lowest_mixture_of_other_formulas": [{"formula": "Y3Ni", "space_group": "Pnma", "share_of_atoms": 0.545, "formation_energy_eV_per_atom": -0.206, "structure_is_from": "the Materials Project"}, {"formula": "Y3Pd", "space_group": "Pnma", "share_of_atoms": 0.364, "formation_energy_eV_per_atom": -0.481, "structure_is_from": "the Materials Project"}, {"formula": "YNi", "space_group": "Pnma", "share_of_atoms": 0.091, "formation_energy_eV_per_atom": -0.374, "structure_is_from": "the Materials Project"}], "energy_above_that_mixture_meV_per_atom": 62}, "structure": {"cell": {"a": 17.502, "b": 5.06, "c": 6.643, "beta": 107.27}, "sites": [["Y", "4i", 0.0924, 0, 0.4579], ["Y", "4i", 0.1755, 0, 0.9873], ["Y", "4i", 0.3003, 0, 0.6636], ["Y", "4i", 0.4622, 0, 0.2091], ["Ni", "4i", 0.3193, 0, 0.2763], ["Pd", "2a", 0, 0, 0]], "relaxed_in": "r²SCAN", "before_relaxation": {"source": "a calculated one from the Alexandria database", "space_group": "C2/m", "cell": {"a": 17.444, "b": 5.053, "c": 6.663, "beta": 105.72}, "sites": [["Y", "4i", 0.0917, 0, 0.4575], ["Y", "4i", 0.1734, 0, 0.9851], ["Y", "4i", 0.2983, 0, 0.6636], ["Y", "4i", 0.4625, 0, 0.213], ["Ni", "4i", 0.3151, 0, 0.2702], ["Pd", "2a", 0, 0, 0]]}}, "notes_on_the_results": {"notes": ["DFT often gives a metal weak moments that the real one lacks, so this one's may not be real."]}, "run_times": {"relaxation_and_ground_state": ["The learned potential PET-OMat, first guess at the structure, which DFT may not use (11 atoms): 14 s on 4 vCPUs (AMD EPYC).", "r²SCAN single point (11 atoms, 36 k-points, spin-polarised): 32 s on 4 vCPUs (AMD EPYC).", "r²SCAN single point, 13 runs (11 atoms): from 10 s (200 k-points, light settings) to 40 s (320 k-points, spin-polarised) on 16 vCPUs (AMD EPYC), summing to 4.7 min.", "r²SCAN relaxation, 2 runs (11 atoms): 28 s (144 k-points, spin-polarised, 5 steps) and 44 s (320 k-points, 7 steps) on 16 vCPUs (AMD EPYC).", "r²SCAN single point with band energies (11 atoms, 320 k-points, bands at 233 k-points, spin-polarised): 58 s on 16 vCPUs (AMD EPYC).", "Together these used 1.9 vCPU-hours."]}}